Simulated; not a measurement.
{"formula": "PrOBr", "space_group": "P4/nmm", "property": "point defect", "of": {"defect": "Br vacancy"}, "method": {"name": "r²SCAN+rVV10 supercell at one k-point, searched from several starting structures in PBEsol, corrected for its size, and set against HSE06's band edges", "program": "VASP 6.6.1, with our DFT code for the band edges and the permittivity, and pydefect 0.10.1 for the correction", "known_error": "Seven anion vacancies' levels were 0.6 eV from measured ones on average; formation energies were 0.5 eV off for Schottky and Frenkel pairs, nearly all in halides, and a like calculation of neutral oxygen vacancies was 0.8 eV off."}, "notes": ["Charges from +1 to −1 were calculated, in a supercell of 48 atoms whose images lie 11.0 Å apart. There, at one mean-value k-point, away from Γ, VASP relaxed five defect structures with PBEsol, and then, with r²SCAN+rVV10, the best at each charge that the defect held. A relaxation stops, often at its first step in the second functional, once it is predicted to gain under 4 meV more in the first or 8 meV in the second, and that gain is counted. One that runs out of steps may have up to 50 meV left. The size correction (after Kumagai and Oba) uses a static permittivity of 10.6 to 13.8 by axis.", "The competing phases have Pr only as trivalent, so a real phase with another valence could raise the defect's least cost.", "The remaining notes are on the crystal's structure and ground state.", "Pr is calculated as trivalent, with its 4f electrons held in the core, so their moment and levels are left out. Its PAW file is pslibrary's, regenerated with an added f projector that was set by agreement with VASP.", "Pr's filled 4f level can really lie above the anions' bands, and narrow the gap greatly.", "The gap in r²SCAN+rVV10 is usually too narrow, unless a real 4f level lies inside it."], "caution": "Some of these results are doubtful; see the notes after them.", "structure": {"origin_choice": 2, "cell": {"a": 4.107, "c": 7.364}, "sites": [["Pr", "2c", 0.25, 0.25, 0.1613], ["O", "2a", 0.75, 0.25, 0], ["Br", "2c", 0.25, 0.25, 0.636]], "relaxed_in": "r²SCAN+rVV10", "starting_structure": "a measured one from the Crystallography Open Database"}, "values": {"host_band_gap_eV": 5.53, "stable_charges": [1, 0, -1], "transition_levels": [{"charges": "+1/0", "above_valence_band_eV": 4.1, "below_conduction_band_eV": 1.42}, {"charges": "0/-1", "above_valence_band_eV": 4.85, "below_conduction_band_eV": 0.67}], "formation_energy_with_fermi_level_at_valence_band_top_eV": {"+1": -3.48, "0": 0.62, "-1": 5.47}, "formation_energy_with_fermi_level_in_mid_gap_eV": -0.72, "growth_for_these_energies": {"favours_the_defect": "most", "chemical_potentials_from_elements_at_0_K_eV": {"Br": -3.55}, "in_equilibrium_with": ["elemental Pr", "solid Pr₂O₃ from the Materials Project"]}, "opposite_growth": {"chemical_potentials_from_elements_at_0_K_eV": {"Br": -1.08}, "in_equilibrium_with": ["Br₂ gas at 1000 K and 1 bar"], "adds_to_formation_energy_eV": 2.47}, "unpaired_electrons": {"+1": 0, "0": 1, "-1": 0}, "capture_of_a_carrier": {"charge_before": 0, "captures": "hole", "zero_phonon_line_eV": 4.1, "relaxation_energy_eV": 0.77, "mean_phonon_energy_meV": 36, "huang_rhys_factor": 21.4, "classical_barrier_to_nonradiative_capture_eV": 3.58, "emission_peak_if_radiative_eV": 3.33, "emission_width_at_300_K_eV": 0.51}}, "ground_state": {"method": "r²SCAN+rVV10", "program": "our DFT code", "energy_above_hull_meV_per_atom": 0, "magnetic_order_without_4f_moments": "none"}, "notes_on_the_results": {"notes": ["Aligned by the mean electrostatic potential, HSE06's valence-band top lies 0.55 eV below r²SCAN+rVV10's, and its conduction-band bottom 0.22 eV above r²SCAN+rVV10's, whose gap is 4.76 eV with the supercell's settings. The 4f electrons of Pr are held in the core, so any band edge, level or trapping that they would bring is left out. Unless it is said below, a deep level stays put while those edges move, so its depth changes by that edge's shift.", "At a charge of +1, its 6 nearest Pr (at first 3.27 to 3.87 Å away) move about 0.05 Å outwards, its 4 nearest O (at first 3.38 Å away) move about 0.1 Å inwards, and its 4 nearest Br (at first 3.53 Å away) move about 0.2 Å inwards. At a charge of 0, with one unpaired electron and 55% of the atoms' spin on four Pr, its 6 nearest Pr (at first 3.27 to 3.87 Å away) move by under 0.05 Å on average, its 4 nearest O (at first 3.38 Å away) move by under 0.05 Å on average, and its 4 nearest Br (at first 3.53 Å away) move about 0.1 Å inwards. At a charge of −1, its 6 nearest Pr (at first 3.27 to 3.87 Å away) move about 0.1 Å inwards, its 4 nearest O (at first 3.38 Å away) move about 0.05 Å outwards, and its 4 nearest Br (at first 3.53 Å away) move about 0.05 Å inwards.", "At a charge of 0 the defect can capture a hole from the valence-band top, which frees 4.10 eV. The atoms then move, by 3.2 amu^½ Å in mass-weighted distance, and give 0.77 eV to phonons, so the emission peaks at 3.33 eV. Of that relaxation, 0.32 eV is the correction for the cell's size, mostly for the ions' polarisation beyond it. The motion and its forces are only those within the cell. By the forces that set off that motion, the phonons' mean energy is 36 meV, and so the Huang–Rhys factor is 21. That makes the band 0.39 eV wide at half its height in the cold, and 0.51 eV at 300 K. The two states' parabolas cross 3.6 eV up, which is the classical barrier to capture without light. Any error in HSE06's gap passes into these energies. Stiff modes rule the phonons' mean energy, so the Huang–Rhys factor is a lower bound. The hole is taken from its band's edge, though by this method it first traps itself in this crystal, by 0.19 eV, which would lower the zero-phonon line by as much. In our tests in GaN, this method's emission peaks were 0.15 to 0.9 eV too low.", "Br₂ and O₂ are taken as no richer than at 1000 K and 1 bar, and all else is at 0 K. With the Fermi level less than 3.48 eV above the valence-band top, or less than 0.06 eV below the conduction-band bottom, its energy is below zero, so it would form until it had pushed the Fermi level back.", "HSE06 often makes so wide a gap too narrow, by a few tenths of an eV or, in the widest, by over 2 eV, so levels may lie further from one edge or both than is given, and one just inside the true gap may be missed. The edges' error also passes into the formation energies of charged states, and of those with a shallow or localised carrier."]}, "run_times": {"this_property": ["Our DFT code, r²SCAN single point, 2 runs (6 atoms): 6 s (64 k-points) and 9 s (294 k-points) on 4 vCPUs (AMD EPYC).", "Our DFT code, r²SCAN single point with band energies, 3 runs (6 atoms): from 5 s (144 k-points, bands at 4 k-points) to 8 s (64 k-points, bands at 66 k-points) on 4 vCPUs (AMD EPYC), summing to 20 s.", "Our DFT code, HSE06 single point with band energies (6 atoms, 75 k-points, bands at 3 k-points): 34 s on 16 vCPUs (AMD EPYC).", "Our DFT code, r²SCAN DFPT Γ-point phonons, permittivity and Born charges with their ground state (6 atoms, 64 k-points, 64-point k-mesh for the field's response in a reduced basis, 288-point k-mesh for the sum of the electric susceptibility): 91 s on 4 vCPUs (AMD EPYC).", "pydefect, finite-size charge corrections, 7 runs: 2 to 4 s each on 4 vCPUs (AMD EPYC), summing to 20 s.", "Its runs, timed or not, include those on the perfect crystal, and any on an element, but not those behind its hull of competing phases."]}}